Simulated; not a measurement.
{"title": "Diffusion of Ti through Os, by vacancies", "series": ["Guests in Os, on the host's site", "Ti in elemental metals, on the host's site"], "method": "Plane-wave PAW DFT in our DFT code, in a neutral periodic cell of the ideal crystal, of fixed size, at 0 K, with no zero-point energy or spin–orbit coupling. The learned potential PET-OMat-S 1.0 proposed starting structures, and gives none of the values. r²SCAN relaxed them with quicker settings: a 3×3×2 k-mesh, a smearing of 0.2 eV, coarser grids, larger cores for a host's late metals, and plane waves that fade out around 390 eV. r²SCAN's energies are single points at those structures, on a 6×6×5 mesh (interpolated from a coarser one) with that cutoff at 570 eV and a search for lower electronic and magnetic states, and are extrapolated from a smearing of 0.1 eV to none. PBEsol, RPBE and optB86b-vdW gave single points on the coarse mesh, with spin only where r²SCAN has moments and with those structures stretched to each one's own lattice, and take r²SCAN's correction for the mesh.", "search": "The potential found 7 forms and tried 33 paths between them. r²SCAN then made 8 relaxations, screened the saddles that could matter by single points, and made 14 climbing-image elastic bands, from bent starts. No saddle's vibrations were calculated. The search allows one vacancy, within 4.9 Å of the guest, and at most one host atom on a wrong site, so it leaves out clusters of vacancies. This is diffusion through the perfect lattice, while in a real film grain boundaries are often much faster.", "definitions": "The migration barrier is the highest saddle of the lowest path found on which the guest can travel without end, over the defect's lowest form. The pair has to travel as a whole, so the vacancy must also get round the guest, or leave it and come back. A binding energy is positive where the two attract. The activation energies are the highest saddle over the lone guest on its site, with and without the cost of making the vacancy, and hold at low temperature while few guests are paired. But where a vacancy costs less than the binding energy, most guests on these sites are paired in equilibrium, so the one with equilibrium vacancies counts from the pair, and equals the migration barrier. Clusters aren't allowed for. A guest that prefers another sort of site has to pay that difference too. A removed host atom joins the host. A relaxation volume is by how much the defect would swell the crystal at a fixed shape (which the bulk modulus also assumes), and directions are on the conventional cell's three axes.", "known_errors": "Against measurements, the main method's activation energies were 7% off on average (0.23 eV, and at worst 32% too low, for Pt in Pt) for self-diffusion in 9 metals, and 6% off on average (0.22 eV, and at worst 17% too high, for Al in Zr) for 14 solutes in Ni, W, Ti and Zr. Differences between guests in one host were off by 0.28 eV, which is 74% of their mean size, and 10 of the 11 over 0.3 eV had the right sign. That misses our mark for the differences. The barrier wasn't checked apart from the other terms. In tests, a final mesh 1.6 times as dense moved 9 barriers by 0.01 eV on average (0.4% of their size, and 0.03 eV at most), and 21 vacancies' formation energies by 0.03 eV on average (1.4% of their size, and 0.13 eV at most). Cells of twice the size moved 14 barriers by 0.09 eV on average (3.0% of their size, and 0.39 eV at most), and 12 vacancies' formation energies by 0.07 eV on average (2.3% of their size, and 0.29 eV at most). VASP in our DFT code's place moved 7 barriers by 0.01 eV on average (0.3% of their size, and 0.02 eV at most), and 4 vacancies' formation energies by 0.01 eV on average (0.3% of their size, and 0.02 eV at most). The search can miss a lower path or form. Of 53 routes that a test searched again, twice as hard and with other potentials, 4 ended with a saddle or a resting form over 0.1 eV lower, and 2 with one that much higher, by up to 23% of the barrier. Binding energies are less sure in proportion. The denser mesh moved 7 of them by 0.03 eV on average (9% of their size, and 0.06 eV at most), and the larger cells moved 10 by 0.04 eV (10%, and 0.14 eV at most).", "host": {"name": "Os", "structure": "hexagonal close-packed", "space_group": "P6_3/mmc (194)", "r²SCAN lattice constants, Å": [2.738, 2.738, 4.318], "r²SCAN bulk modulus, GPa": 427, "supercell": "96 sites, at least 10.95 Å from their images"}, "values": {"migration barrier, eV": {"r²SCAN": 3.2, "PBEsol": 3.23, "RPBE": 2.96, "optB86b-vdW": 3.07}, "vacancy's formation energy, eV": {"r²SCAN": 3.27, "PBEsol": 3.48, "RPBE": 3.08, "optB86b-vdW": 3.31}, "activation energy with equilibrium vacancies, eV": {"r²SCAN": 6.38, "PBEsol": 6.63, "RPBE": 5.96, "optB86b-vdW": 6.32}, "binding energy of the lowest pair, eV": {"r²SCAN": 0.09, "PBEsol": 0.08, "RPBE": 0.08, "optB86b-vdW": 0.05}, "activation energy at a fixed concentration of vacancies, eV": {"r²SCAN": 3.1, "PBEsol": 3.15, "RPBE": 2.88, "optB86b-vdW": 3.02}, "r²SCAN binding energy of a pair 4.71 Å apart, partly with the quicker settings, eV": -0.05, "the path's highest hop that moves the guest": {"in which": "the guest moves 2.51 Å", "its top over the lowest pair, eV": {"r²SCAN": 1.52, "PBEsol": 1.55, "RPBE": 1.42, "optB86b-vdW": 1.53}}, "directions": "That barrier is for travel within the (0 0 1) plane or any equivalent. A vacancy that goes further than 4.9 Å from the guest wasn't tried, and might open more directions at that barrier.", "migration barrier in all three dimensions (an upper bound), eV": {"r²SCAN": 3.29, "PBEsol": 3.33, "RPBE": 3.06, "optB86b-vdW": 3.15}, "agreement": "r²SCAN, PBEsol, RPBE and optB86b-vdW put the migration barrier from 2.96 to 3.23 eV, a spread of 8% of r²SCAN's value."}, "rates": {"about": "Each is log₁₀ of a rate in s⁻¹, as ν exp(−E/kT) with that functional's energy. ν is 3.3 THz, the frequency in a sine-shaped well of the limiting hop's r²SCAN height, length and mass. That leaves out the entropy and the number of equivalent hops, which can add two or more decades, and an error of 0.1 eV is 0.75 decades at 400 °C.", "one pair's passages over the highest saddle": {"100 °C": {"r²SCAN": -30.7, "PBEsol": -31.1, "RPBE": -27.5, "optB86b-vdW": -28.9}, "400 °C": {"r²SCAN": -11.4, "PBEsol": -11.7, "RPBE": -9.7, "optB86b-vdW": -10.4}, "800 °C": {"r²SCAN": -2.5, "PBEsol": -2.7, "RPBE": -1.4, "optB86b-vdW": -1.9}}, "one guest atom's, with equilibrium vacancies": {"100 °C": {"r²SCAN": -73.6, "PBEsol": -77.0, "RPBE": -68.0, "optB86b-vdW": -72.9}, "400 °C": {"r²SCAN": -35.2, "PBEsol": -37.1, "RPBE": -32.1, "optB86b-vdW": -34.8}, "800 °C": {"r²SCAN": -17.4, "PBEsol": -18.6, "RPBE": -15.5, "optB86b-vdW": -17.2}}}, "the lowest form, in r²SCAN": {"form": "The guest is on a site of Os, 0.11 Å from its centre. Empty site: Os (2.6 Å from the guest).", "guest's nearest atoms' distances, Å": {"Os": [2.65, 2.66, 2.7, 2.7, 2.75, 2.75, 2.75, 2.76, 2.76, 2.81, 2.81]}, "guest's Bader charge, e": 1.53, "guest's Bader volume, Å³": 8.8, "guest's moment, μB": 0.0, "relaxation volume, Å³": -2.7, "atoms around the guest (x y z from it, Å)": "Os -0.06 1.63 2.10; Os -1.44 -0.76 2.10; Os 2.69 0.01 -0.10; Os 1.34 -2.34 -0.10; Os 1.32 -0.77 -2.28; Os 1.34 2.40 -0.07; Os -1.41 -2.36 -0.07; Os -0.05 1.60 -2.24; Os -1.41 -0.76 -2.24; Os -1.43 2.41 -0.09; Os -2.80 0.03 -0.09"}, "the highest saddle, in r²SCAN": {"on a hop in which": "an atom of Os moves 2.69 Å", "that atom's nearest atoms' distances, Å": {"Os": [2.42, 2.46, 2.46, 2.56, 2.85, 2.85, 2.85, 2.85]}, "guest's nearest atoms' distances, Å": {"Os": [2.66, 2.66, 2.69, 2.71, 2.71, 2.74, 2.74, 2.75, 2.78, 2.83, 2.85]}, "guest's Bader charge, e": 1.51, "guest's Bader volume, Å³": 8.8, "guest's moment, μB": 0.0, "relaxation volume, Å³": 0.7, "atoms around the guest (x y z from it, Å)": "Os -0.05 1.49 2.20; Os -0.05 1.49 -2.20; Os -1.46 2.26 0.00; Os 1.34 -0.92 -2.17; Os 1.34 -0.92 2.17; Os -1.40 -0.92 -2.17; Os -1.40 -0.92 2.17; Os 2.74 -0.17 0.00; Os -2.78 -0.12 0.00; Os -1.38 -2.47 0.00; Os 1.32 -2.53 0.00"}, "path": {"about": "Energies here are r²SCAN's with the quicker settings, over form A, which is the lowest with the final ones. These hops can be repeated without end, and each round advances the guest by 2.37 Å along [2 1 0] on average.", "forms": {"A": {"energy, eV": 0.0, "form": "The guest is on a site of Os, 0.11 Å from its centre. Empty site: Os (2.6 Å from the guest)."}, "B": {"energy, eV": 0.11, "form": "The guest is on a site of Os, 0.12 Å from its centre. Empty site: Os (2.6 Å from the guest)."}, "C": {"energy, eV": 0.17, "form": "The guest is on a site of Os, 0.01 Å from its centre. Empty site: Os (4.7 Å from the guest)."}, "D": {"energy, eV": 0.17, "form": "The guest is on a site of Os, 0.0 Å from its centre. Empty site: Os (4.7 Å from the guest)."}}, "hops": [{"from": "B", "to": "C", "in which": "an atom of Os moves 2.7 Å", "top, eV": 3.17}, {"from": "C", "to": "B", "in which": "an atom of Os moves 2.7 Å", "top, eV": 3.17}, {"from": "B", "to": "D", "in which": "an atom of Os moves 2.69 Å", "top, eV": 3.25}, {"from": "D", "to": "B", "in which": "an atom of Os moves 2.69 Å", "top, eV": 3.25}, {"from": "B", "to": "B", "in which": "the guest moves 2.51 Å", "top, eV": 1.57}]}, "run_times": ["r²SCAN relaxation of the perfect supercell, in our DFT code (96 atoms): 90 s on 16 vCPUs (AMD EPYC).", "r²SCAN single points at the full cutoff, on the fine mesh with a search for lower electronic states, and on the coarse mesh, in our DFT code, 2 runs (95 to 96 atoms): 1,422 to 1,762 s each on 16 vCPUs (AMD EPYC).", "single points in PBEsol, RPBE, optB86b-vdW, in our DFT code, 2 runs (95 to 96 atoms): 238 to 382 s each on 8 vCPUs (AMD EPYC).", "relaxations of a reference crystal or molecule in each functional, in our DFT code, 4 runs (2 atoms): 12 to 20 s each on 8 vCPUs (AMD EPYC).", "a search for forms and paths with the learned potential PET-OMat-S 1.0, which only proposes structures (95 atoms): 230 s on 8 vCPUs (AMD EPYC).", "a stretch of the search for the lowest path, which is many r²SCAN relaxations and elastic bands, in our DFT code (95 atoms): 243 s on one H100.", "r²SCAN single points at the full cutoff, on the fine mesh with a search for lower electronic states, and on the coarse mesh, in our DFT code, 8 runs (95 to 96 atoms): 41 to 75 s each on one H100.", "single points in PBEsol, RPBE, optB86b-vdW, in our DFT code, 2 runs (95 to 96 atoms): 14 to 94 s each on one H100.", "a search for single sites' forms with the learned potential PET-OMat-S 1.0, which only proposes structures, 2 runs (95 to 96 atoms): 44 to 122 s each on 4 vCPUs (AMD EPYC).", "r²SCAN relaxations of one site, in our DFT code, 2 runs (95 to 96 atoms): 135 to 509 s each on 8 vCPUs (AMD EPYC, Intel Xeon)."]}